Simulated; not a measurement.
{"title": "SiF₂ leaving (*Si)SiF₃, on Si(100)-(2×1), with one H on each dimer atom (after 2 HF)", "sort": "elimination of a divalent product", "process": "chemical etching, by neutral molecules or atoms in a vacuum, with no ions, light or solvent", "equation": "(*Si)SiF₃ → *SiF + SiF₂(g)", "notation": "A star marks an atom that is bound to the rest of the solid, a dot a dangling bond, and (g) one molecule or atom in the gas.", "surface": "Si(100)-(2×1), with one H on each dimer atom. On the reacting Si atom, F took the place of H. The surface had already been through (*Si)₂(*SiH)SiF + HF(g) → (*Si)₂SiF₂ + *SiH₂. Then came (*Si)₂SiF₂ + HF(g) → (*Si)SiF₃ + *SiH. Each earlier step gave the lowest such product that a search found, whatever its barrier.", "series": [{"series": "A surface atom hands back one end group and leaves with two (the atom's end groups: F₃; the atom's bonds to the solid: 1; the earlier steps: 2 × HF; the group that moves: F)", "what_changes": "the surface and its site", "here": "Si(100)-(2×1), with one H on each dimer atom; site 1; (*Si)SiF₃"}, {"series": "A surface atom hands back one end group and leaves with two (the surface: Si(100)-(2×1), with one H on each dimer atom; the site: 1; the atom's end groups: X₃; the atom's bonds to the solid: 1; the earlier steps: 2 × HX; the group that moves: X)", "what_changes": "the halogen X", "here": "F"}], "method": {"slab": "The slab was cut from the bulk crystal, with 7 atomic layers and an H-capped back. The lowest 2 layers and their H are held. For this record DFT relaxed all but the 32 held atoms of the slab's 84 (Si₅₆H₂₅F₃), in a periodic cell of 10.87 by 10.87 Å at 90° (1.18 nm²) that is 25 Å high.", "dft": "Plane-wave PAW DFT, with a cutoff of 570 eV (around which the plane waves fade out), a 2×2 mesh of k-points shifted from Γ by 0.5 and 0.5 of a step, Gaussian smearing of 0.01 eV and a dipole correction. Each gas is one molecule in a box, at the same cutoff. Structures were converged on r²SCAN+rVV10's own forces, to 0.03 eV/Å unless a doubt says otherwise, by our optimiser, in which a learned potential only chooses the next point. Each energy is then a single point with a search for lower electronic states, magnetic ones included. The values in HSE06-D3(BJ), rev-vdW-DF2, RPBE and ωB97M-V are such single points on r²SCAN+rVV10's structures, and not those methods' own minima or saddles. RPBE has no dispersion term, so can put a state that dispersion binds, as it does a large adsorbed molecule, far too high.", "search": "Paths were searched with the potential PET-MAD (PET-MAD-S 1.6, learned from r²SCAN without spin), with D3(BJ) added. From 3 choices of reacting atoms it relaxed 102 poses with the bonds half made, tried to climb from 9 of them to saddles, and drove the bonds from 10 other starts, and found 15 paths, repeats included. 5 of the lowest paths were then tried in DFT. The record gives the lowest, preferring those without side reactions. Each saddle has a negative curvature in DFT, and was followed down on both sides. A lower path, or another reaction altogether, may exist. Beside those counts, a second search from 26 new starts, with another learned potential, offered DFT two further paths. The path that is given came from it. The lowest product was also sought by a second search, from new starts.", "clusters": "A value “on a cluster” is the slab's in ωB97M-V, plus the named method's less ωB97M-V's on H9F3Si5, which is cut from each structure around the reacting atoms, with H on its 8 cut bonds. A gas is its own cluster. Those runs are the DFT code's, all-electron and scalar-relativistic, with the functionals in x2c-TZVPPall with added diffuse functions, and with no counterpoise correction. CCSD(T) is on restricted Hartree–Fock orbitals, with a frozen core and frozen natural orbitals, in x2c-TZVPPall, and MP2 adds the step to x2c-QZVPPall with diffuse functions, without extrapolating. Whatever the cluster leaves out, such as most of a molecule's binding by dispersion, stays the hybrid's. As a test of the cut, the change from r²SCAN+rVV10 to ωB97M-V in the barrier differs by 0.04 eV between cluster and slab, or 2% of that value.", "zero_point_terms": "They are harmonic, from the vibrations of 9 atoms at and around the reacting bonds, with all the others held.", "warnings": "The optimiser's points go through the program's interface for dynamics, which can warn of a trajectory's energy whenever the search jumps to an unrelated structure. A real change of electronic state at a given structure shows against its single point, and is then listed as a doubt."}, "known_errors": ["Against seven measured activation energies of eliminations from silanes, halodisilanes and germanes in the gas, r²SCAN+rVV10 with zero-point terms was off by 0.18 eV on average (8%), and missed our mark on the changes between like reactions (0.28 eV off, or about 100% of their mean size). On those molecules ωB97M-V (7%) and CCSD(T) (5%) met our marks. Taking SiF₂, SiCl₂, GeCl₂ or GeBr₂ out of a whole dimer on a perfect (100) terrace needed about twice the energy that their measured desorption temperatures imply (2.1 eV or 93% more, for an assumed prefactor of 10¹⁴ per second), which missed our mark, so a real face probably loses them by another route.", "In a random 44 steps with a whole barrier, a harder search from another seed moved that by a mean 0.04 eV (3%), and lowered no highest saddle by over 0.05 eV, but in two it found only a barrier 0.3 or 0.5 eV (5 or 48%) higher. Of eight with a partial or stray path, it lowered one by 1.05 eV (75% of those barriers' mean). Of 11 with no barrier, it gave a saddle in one. ", "Energies are electronic ones, extrapolated to no smearing, with no zero-point, thermal or entropy terms and no spin–orbit coupling. They hold for this slab and coverage, and the slab's size wasn't varied for this case.", "A surface that earlier steps prepared may not be in its lowest form. ", "The earlier steps leave the group in a pit, where its neighbours' new atoms can press on it, and its leaving relieves that strain. "], "doubts": ["This is the flat monohydride, whereas a wafer that was last cleaned in HF is rougher and richer in H."], "reacting_bonds": {"mechanism_searched": "The reacting Si atom hands F to the Si atom below it, and leaves.", "site_and_mechanism": "directly", "bonds_to_form": ["Si48–F81"], "bonds_to_break": ["Si49–F81", "Si49–Si48"]}, "outcome": "One saddle was found on the path. The step's largest rise is from the surface before the step to the products apart.", "values": [{"quantity": "barrier", "definition": "The energy of the saddle less that of the surface before the step.", "eV": {"r²SCAN+rVV10": 2.21, "CCSD(T) on a cluster": 2.34, "HSE06-D3(BJ)": 2.24, "rev-vdW-DF2": 1.91, "RPBE": 1.93, "ωB97M-V": 2.11}, "agreement": "The slab's 4 methods with dispersion span 0.33 eV, or 15% of r²SCAN+rVV10's value.", "zero_point_term_to_add_eV": {"r²SCAN+rVV10": -0.06}}, {"quantity": "reverse barrier", "definition": "The energy of the saddle less that of the path's end.", "eV": {"r²SCAN+rVV10": 0.31, "CCSD(T) on a cluster": 0.58, "HSE06-D3(BJ)": 0.43, "rev-vdW-DF2": 0.39, "RPBE": 0.51, "ωB97M-V": 0.57}, "agreement": "The slab's 4 methods with dispersion span 0.26 eV, or 84% of r²SCAN+rVV10's value.", "zero_point_term_to_add_eV": {"r²SCAN+rVV10": 0.0}}, {"quantity": "largest rise", "definition": "Each method's own largest rise from one state to a later one, between the reactants and the products, among the states that it calculated. In r²SCAN+rVV10 it's from the surface before the step to the products apart.", "eV": {"r²SCAN+rVV10": 2.27, "CCSD(T) on a cluster": 2.34, "HSE06-D3(BJ)": 2.25, "rev-vdW-DF2": 1.91, "RPBE": 1.93, "ωB97M-V": 2.11}, "agreement": "The slab's 4 methods with dispersion span 0.36 eV, or 16% of r²SCAN+rVV10's value.", "zero_point_term_to_add_eV": {"r²SCAN+rVV10": -0.09}}, {"quantity": "reaction energy", "definition": "The energy of the products apart less that of the surface before the step. It's negative where the step releases energy. The surface after was relaxed from this path's end, and may not be in its lowest form.", "eV": {"r²SCAN+rVV10": 2.27, "CCSD(T) on a cluster": 2.1, "HSE06-D3(BJ)": 2.25, "rev-vdW-DF2": 1.82, "RPBE": 1.22, "ωB97M-V": 1.92}, "agreement": "The slab's 4 methods with dispersion agree on the sign, and span 0.45 eV, or 20% of r²SCAN+rVV10's value. RPBE, without dispersion, has the same sign as r²SCAN+rVV10.", "zero_point_term_to_add_eV": {"r²SCAN+rVV10": -0.09}}, {"quantity": "reaction energy before anything leaves", "definition": "The energy of the path's end less that of the surface before the step.", "eV": {"r²SCAN+rVV10": 1.9, "CCSD(T) on a cluster": 1.76, "HSE06-D3(BJ)": 1.81, "rev-vdW-DF2": 1.52, "RPBE": 1.41, "ωB97M-V": 1.54}, "agreement": "The slab's 4 methods with dispersion agree on the sign, and span 0.38 eV, or 20% of r²SCAN+rVV10's value. RPBE, without dispersion, has the same sign as r²SCAN+rVV10.", "zero_point_term_to_add_eV": {"r²SCAN+rVV10": -0.06}}, {"quantity": "desorption energy of what leaves", "definition": "The energy of the products apart less that of the path's end. It includes the surface's relaxation afterwards, and no barrier to it was searched for.", "eV": {"r²SCAN+rVV10": 0.37, "CCSD(T) on a cluster": 0.34, "HSE06-D3(BJ)": 0.44, "rev-vdW-DF2": 0.3, "RPBE": -0.19, "ωB97M-V": 0.38}, "agreement": "The slab's 4 methods with dispersion agree on the sign, and span 0.14 eV, or 38% of r²SCAN+rVV10's value. RPBE, without dispersion, has the opposite sign to r²SCAN+rVV10.", "zero_point_term_to_add_eV": {"r²SCAN+rVV10": -0.02}}], "rate_constants": {"about": "log₁₀ of rates in s⁻¹ over one saddle at one site, by harmonic transition-state theory. Each takes its method's energies, and r²SCAN+rVV10's quantum vibrations of the atoms that the zero-point terms cover, with those under 50 cm⁻¹ raised to that. The spread is that of the methods with dispersion. It isn't the whole error, since tunnelling, other paths, anharmonic motion and the other atoms' entropy are left out. None is given where a barrier is too low for the theory, or from a molecule that the method binds by under 3kT. They haven't been checked against measurements, and aren't rates of growth or etching.", "tables": [{"of": "From the surface before the step over the saddle.", "rates": [{"celsius": 25, "log10_per_second": {"r²SCAN+rVV10": -23.4, "CCSD(T) on a cluster": -25.7, "HSE06-D3(BJ)": -23.9, "rev-vdW-DF2": -18.4, "RPBE": -18.6, "ωB97M-V": -21.7}, "spread_in_decades": 7.3}, {"celsius": 250, "log10_per_second": {"r²SCAN+rVV10": -7.6, "CCSD(T) on a cluster": -8.8, "HSE06-D3(BJ)": -7.8, "rev-vdW-DF2": -4.7, "RPBE": -4.8, "ωB97M-V": -6.5}, "spread_in_decades": 4.1}, {"celsius": 600, "log10_per_second": {"r²SCAN+rVV10": 0.9, "CCSD(T) on a cluster": 0.1, "HSE06-D3(BJ)": 0.7, "rev-vdW-DF2": 2.6, "RPBE": 2.6, "ωB97M-V": 1.5}, "spread_in_decades": 2.5}]}, {"of": "Backwards from the path's end over the saddle.", "rates": [{"celsius": 25, "log10_per_second": {"r²SCAN+rVV10": 6.5, "CCSD(T) on a cluster": 1.9, "HSE06-D3(BJ)": 4.5, "rev-vdW-DF2": 5.1, "RPBE": null, "ωB97M-V": 2.2}, "spread_in_decades": 4.6}, {"celsius": 250, "log10_per_second": {"r²SCAN+rVV10": 8.7, "CCSD(T) on a cluster": 6.1, "HSE06-D3(BJ)": 7.6, "rev-vdW-DF2": 8.0, "RPBE": null, "ωB97M-V": 6.3}, "spread_in_decades": 2.6}, {"celsius": 600, "log10_per_second": {"r²SCAN+rVV10": 9.9, "CCSD(T) on a cluster": 8.4, "HSE06-D3(BJ)": 9.3, "rev-vdW-DF2": 9.5, "RPBE": null, "ωB97M-V": 8.5}, "spread_in_decades": 1.5}]}]}, "notes": ["A separate search over sites and conformers found no product of this equation alone that lies more than 0.05 eV below this path's."], "states": {"about": "All of these are r²SCAN+rVV10's, unless a key names another method. An atom's number is its place in the cell, and a bonded neighbour is any atom within about 1.3 times the sum of the covalent radii, which at a saddle can be a mere contact. Energies count from the surface before the step, with any arriving gas far away. An imaginary wavenumber is from DFT's curvature along a direction that the optimiser's model gave, so its size is a lower limit. Stiff vibrations are the harmonic ones above 1300 cm⁻¹, of the atoms around the reacting bonds alone. Bader's charges are left out where their basins were doubtful, and on a slab with covalent bonds between like atoms, where their signs can mislead. Löwdin's are on another scale, and are too positive by the electrons that their orbitals miss, as their mean shows. A slab's gap and edges are those of the whole thin slab at its k-points, surface states and underside included, so they aren't the material's own. Those points omit Γ, so they can overstate even the slab's gap, and serve only to compare states. Where a molecule has no bound empty level, its LUMO is a state of its box. The dipole is the whole cell's, and is positive where its positive end is on top.", "in_order": [{"state": "the surface before the step", "is": "a minimum", "energy_eV": 0.0, "lengths_Å": {"Si48–F81": 3.35, "Si49–F81": 1.58, "Si49–Si48": 2.33}, "stiff_vibrations_per_cm": [2176], "bonded_neighbours_Å": {"Si48": "Si49 2.33, Si56 2.36, Si33 2.37, Si36 2.38", "Si49": "F81 1.58, F80 1.59, F83 1.59, Si48 2.33", "F81": "Si49 1.58"}, "loewdin_charges_e": {"Si48": -0.08, "Si49": 1.66, "F81": -0.47, "mean of all atoms": 0.04}, "gap_eV": {"r²SCAN+rVV10": 1.81, "HSE06-D3(BJ)": 2.25}, "band_edges_from_the_vacuum_eV": {"r²SCAN+rVV10": {"highest_filled": -5.55, "lowest_empty": -3.74}, "HSE06-D3(BJ)": {"highest_filled": -5.82, "lowest_empty": -3.57}}, "dipole_e_Å": -0.16}, {"state": "the path's start", "is": "a minimum", "energy_eV": 0.0, "lengths_Å": {"Si48–F81": 3.35, "Si49–F81": 1.58, "Si49–Si48": 2.33}}, {"state": "the saddle", "is": "a saddle", "energy_eV": 2.21, "lengths_Å": {"Si48–F81": 1.92, "Si49–F81": 1.84, "Si49–Si48": 2.61}, "angles_deg": {"Si49–F81–Si48": 88, "Si49–Si48–F81": 45}, "imaginary_wavenumber_per_cm": 197, "stiff_vibrations_per_cm": [2188], "bonded_neighbours_Å": {"Si48": "F81 1.92, Si56 2.34, Si33 2.39, Si36 2.40", "Si49": "F80 1.60, F83 1.60, F81 1.84", "F81": "Si49 1.84, Si48 1.92"}, "loewdin_charges_e": {"Si48": 0.34, "Si49": 1.25, "F81": -0.43, "mean of all atoms": 0.04}, "gap_eV": {"r²SCAN+rVV10": 1.83, "HSE06-D3(BJ)": 2.28}, "dipole_e_Å": -0.21}, {"state": "the path's end", "is": "a minimum", "energy_eV": 1.9, "lengths_Å": {"Si48–F81": 1.66, "Si49–F81": 2.37, "Si49–Si48": 3.65}, "stiff_vibrations_per_cm": [2171], "bonded_neighbours_Å": {"Si48": "F81 1.66, Si56 2.33, Si36 2.35, Si33 2.37", "Si49": "F80 1.61, F83 1.61", "F81": "Si48 1.66"}, "loewdin_charges_e": {"Si48": 0.59, "Si49": 1.05, "F81": -0.45, "mean of all atoms": 0.04}, "gap_eV": {"r²SCAN+rVV10": 1.87, "HSE06-D3(BJ)": 2.32}, "dipole_e_Å": -0.19}, {"state": "the surface after the step", "is": "a minimum", "lengths_Å": {"Si48–F81": 1.62}, "stiff_vibrations_per_cm": [2165], "bonded_neighbours_Å": {"Si48": "F81 1.62, Si56 2.33, Si36 2.37, Si33 2.37", "F81": "Si48 1.62"}, "loewdin_charges_e": {"Si48": 0.66, "F81": -0.47, "mean of all atoms": 0.04}, "gap_eV": {"r²SCAN+rVV10": 1.88, "HSE06-D3(BJ)": 2.32}, "band_edges_from_the_vacuum_eV": {"r²SCAN+rVV10": {"highest_filled": -5.38, "lowest_empty": -3.5}, "HSE06-D3(BJ)": {"highest_filled": -5.63, "lowest_empty": -3.31}}, "dipole_e_Å": -0.03}, {"state": "the leaving gas", "is": "a molecule of SiF₂", "bonded_neighbours_Å": {"Si49": "F80 1.60, F83 1.60"}, "loewdin_charges_e": {"Si49": 1.11, "mean of all atoms": 0.06}, "homo_lumo_gap_eV": {"r²SCAN+rVV10": 4.47, "HSE06-D3(BJ)": 5.38}}]}, "structures": {"about": "Positions in Å of the reacting groups and the atoms that hold them, with the vacuum along +z. The minima and saddles are r²SCAN+rVV10's. The slab is periodic in its plane, so two bonded atoms may be printed a cell apart.", "the path's start": "Si33 -0.07 5.43 12.45; Si36 2.78 2.81 12.37; Si48 1.28 3.99 13.78; Si49 1.55 5.25 15.72; Si56 0.43 2.11 14.93; F80 0.10 5.20 16.39; F81 2.54 4.66 16.81; F83 1.84 6.81 15.65", "the saddle": "Si33 -0.03 5.44 12.47; Si36 2.74 2.80 12.38; Si48 1.21 3.92 13.84; Si49 1.10 5.35 16.02; Si56 0.38 2.05 14.96; F80 1.00 4.62 17.44; F81 2.40 4.27 15.30; F83 2.04 6.60 16.36", "the path's end": "Si33 -0.04 5.44 12.47; Si36 2.76 2.77 12.32; Si48 1.24 3.89 13.73; Si49 1.01 5.56 16.96; Si56 0.41 2.08 14.94; F80 1.91 4.47 17.72; F81 1.97 4.68 14.98; F83 2.09 6.74 16.79"}, "run_times": ["r²SCAN+rVV10 relaxation, with the learned potential PET-MAD choosing the steps, 10 runs (80 to 84 atoms): 23 to 72 s each on 16 vCPUs (AMD EPYC, Intel Xeon).", "r²SCAN+rVV10 single point, with a search for lower electronic states, 13 runs (80 to 84 atoms): 44 to 161 s each on 16 vCPUs (AMD EPYC, Intel Xeon).", "search for the lowest product with the learned potential PET-MAD and D3(BJ), 3 runs (82 to 84 atoms): 173 to 248 s each on 16 vCPUs (AMD EPYC, Intel Xeon).", "r²SCAN+rVV10 relaxation of a molecule in the DFT code, with the learned potential PET-MAD choosing the steps, 2 runs (2 to 3 atoms): 11 to 29 s each on 8 vCPUs (AMD EPYC, Intel Xeon).", "r²SCAN+rVV10 single point of a molecule in the DFT code, with a search for lower electronic states, 2 runs (2 to 3 atoms): 17 to 49 s each on 8 vCPUs (AMD EPYC, Intel Xeon).", "relaxations with the learned potential PET-MAD and D3(BJ) (84 atoms): 257 s on 8 vCPUs (AMD EPYC).", "search for the step's paths with the learned potential PET-MAD and D3(BJ) (84 atoms): 1,746 s on 16 vCPUs (AMD EPYC).", "starts for a second search with the learned potential PET-MAD and D3(BJ) (84 atoms): 337 s on 8 vCPUs (AMD EPYC).", "searches for saddles and their ends with a learned potential, and not DFT (84 atoms): 10 s on one shared H100.", "single points on a second search's paths with the learned potential PET-MAD and D3(BJ) (84 atoms): 29 s on 4 vCPUs (AMD EPYC).", "r²SCAN+rVV10 search for saddles and their ends in the DFT code, with the learned potential PET-MAD choosing the steps (84 atoms): 547 s on 16 vCPUs (AMD EPYC).", "first guesses at the step's saddles with the learned potential PET-MAD and D3(BJ) (84 atoms): 314 s on 16 vCPUs (AMD EPYC).", "relaxations with a learned potential, and not DFT (81 atoms): 13 s on one shared H100.", "checks of the proposed structures with the learned potential PET-MAD and D3(BJ) (84 atoms): 21 s on 8 vCPUs (AMD EPYC).", "rev-vdW-DF2 single point of a molecule in the DFT code, with a search for lower electronic states (3 atoms): 20 s on 8 vCPUs (Intel Xeon).", "RPBE single point of a molecule in the DFT code, with a search for lower electronic states (3 atoms): 12 s on 8 vCPUs (AMD EPYC).", "HSE06-D3(BJ) single point of a molecule in the DFT code, with a search for lower electronic states (3 atoms): 22 s on 8 vCPUs (Intel Xeon).", "ωB97M-V single point of a molecule in the DFT code, with a search for lower electronic states (3 atoms): 43 s on 8 vCPUs (AMD EPYC).", "rev-vdW-DF2 single point, with a search for lower electronic states (84 atoms): 46 s on 16 vCPUs (AMD EPYC).", "RPBE single point, with a search for lower electronic states (84 atoms): 26 s on 16 vCPUs (AMD EPYC).", "HSE06-D3(BJ) single point, with a search for lower electronic states (84 atoms): 14 s on one H200.", "ωB97M-V single point, with a search for lower electronic states (84 atoms): 36 s on one H200.", "rev-vdW-DF2 single points on 3 structures in the DFT code, with a search for lower electronic states (84 atoms): 114 s on 16 vCPUs (AMD EPYC).", "RPBE single points on 3 structures in the DFT code, with a search for lower electronic states (84 atoms): 149 s on 16 vCPUs (Intel Xeon).", "HSE06-D3(BJ) single points on 3 structures in the DFT code, with a search for lower electronic states (84 atoms): 37 s on one H200.", "ωB97M-V single points on 3 structures in the DFT code, with a search for lower electronic states (84 atoms): 109 s on one H200.", "r²SCAN+rVV10 force constants by finite differences in the DFT code, 4 runs (81 to 84 atoms): 233 to 606 s each on 16 vCPUs (AMD EPYC, Intel Xeon).", "r²SCAN+rVV10 force constants by finite differences in the DFT code (3 atoms): 61 s on 8 vCPUs (AMD EPYC).", "single points of a molecule or a capped cluster in HSE06-D3(BJ), ωB97M-V, r²SCAN+rVV10, in a triple-zeta basis, in the DFT code, 5 runs (3 to 17 atoms): 6 to 17 s each on 8 vCPUs (AMD EPYC).", "CCSD(T) of a molecule or a capped cluster in a triple-zeta basis, with MP2 in a quadruple-zeta one, in the DFT code, 3 runs (17 atoms): 52 to 99 s each on 16 vCPUs (AMD EPYC).", "CCSD(T) of a molecule or a capped cluster in a triple-zeta basis, with MP2 in a quadruple-zeta one, in the DFT code, 2 runs (3 to 14 atoms): 7 to 37 s each on 8 vCPUs (AMD EPYC)."]}